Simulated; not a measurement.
{"formula": "Nb2Sn", "space_group": "I4/mmm", "property": "relaxed structure and formation energy", "method": {"name": "r²SCAN", "program": "dft", "known_error": "On alloys and other crystals with few anions or none in our tests, it missed measured formation enthalpies by 0.05 eV per atom and volumes by 1.5% on average. Its competing phases and elements may have used any of our builds. Put on one zero, their energies agreed within 0.13 meV per atom in nine of ten, but about one magnetic run in fifty ended in another state."}, "notes": ["A learned potential took the relaxation's first steps, and DFT finished it. No distortion of lower symmetry was looked for, except any that an order of spins or orbitals brings, so the crystal may be unstable against one.", "The values with spin–orbit coupling rest on a further run, with no atom moved. All the others leave it out.", "The hull is built from a list of measured and predicted phases of these elements, in the same method. Most of those were relaxed by a learned potential and then loosely by DFT, which in a few left the potential's cell as it was.", "In our tests the cohesive energies of 22 transition metals missed by 0.4 eV per atom on average, and a compound carries its elements' errors in proportion.", "The states at the Fermi level are averaged over about 0.1 eV.", "The formation energy is relative to bcc Nb and grey Sn.", "Our list of phases has no other structure of this formula, so none was compared.", "r²SCAN puts grey tin, the reference for Sn, about 0.1 eV per atom too far below white tin, the metal (against the real difference in Mehl et al., arXiv:2010.07168). So a metal's formation energy can be about 0.1 eV too high for each Sn atom, as our fit to measured intermetallics also finds, with a wide scatter. That changes its energy above the hull only where elemental Sn is a competing phase."], "structure": {"cell": {"a": 3.551, "c": 9.108}, "sites": [["Nb", "4e", 0, 0, 0.3263], ["Sn", "2a", 0, 0, 0]], "relaxed_in": "r²SCAN", "before_relaxation": {"source": "a calculated one from the Alexandria database", "space_group": "I4/mmm", "cell": {"a": 3.561, "c": 9.169}, "sites": [["Nb", "4e", 0, 0, 0.3257], ["Sn", "2a", 0, 0, 0]]}}, "values": {"formation_energy_eV_per_atom": -0.192, "energy_above_hull_meV_per_atom": 16, "cohesive_energy_eV_per_atom": 5.57, "band_gap_eV": 0.0, "states_at_fermi_level_per_eV_per_atom": 0.42, "unenhanced_sommerfeld_coefficient_mJ_per_K2_per_mol_of_atoms": 0.99, "density_g_per_cm3": 8.81, "volume_Å3_per_atom": 19.14, "magnetic_order": "none", "formation_energy_with_spin_orbit_eV_per_atom": -0.194, "band_gap_with_spin_orbit_eV": 0.0, "states_at_fermi_level_with_spin_orbit_per_eV_per_atom": 0.42, "dimensions_of_bonding": 3, "is_polar": false, "nearest_neighbours_Å": {"Nb–Nb": 2.87, "Nb–Sn": 2.97}, "neighbours": {"Nb": "9 Nb (4 at 2.87, 1 at 3.16 and 4 at 3.55 Å) and 5 Sn at 2.97 Å", "Sn": "10 Nb at 2.97 Å"}, "shortest_distances_of_other_pairs_Å": {"Sn–Sn": 3.55}, "lowest_mixture_of_other_formulas": [{"formula": "Nb3Sn", "space_group": "Pm-3n", "share_of_atoms": 0.593, "formation_energy_eV_per_atom": -0.226, "structure_is_from": "the Materials Project"}, {"formula": "Nb6Sn5", "space_group": "Immm", "share_of_atoms": 0.407, "formation_energy_eV_per_atom": -0.183, "structure_is_from": "the Materials Project"}], "energy_above_that_mixture_meV_per_atom": 16}, "notes_on_the_results": {"notes": ["The relaxed crystal is itself among the listed phases, one from Alexandria.", "No lower state came from starting with parallel spins."]}, "run_times": {"relaxation_and_ground_state": ["The learned potential PET-MAD, first guess at the structure, which DFT may not use (3 atoms): 12 s on 4 vCPUs (Intel Xeon).", "r²SCAN single point, 4 runs (3 atoms): from 3 s to 6 s (both of those: 576 k-points, spin-polarised, light settings) on 4 vCPUs, summing to 16 s.", "r²SCAN relaxation (3 atoms, 800 k-points, 6 steps): 4 s on 4 vCPUs (AMD EPYC 9R45).", "r²SCAN relaxation (3 atoms, 4,000 k-points, 6 steps): 5 s on 16 vCPUs (AMD EPYC).", "r²SCAN single point with band energies (3 atoms, 864 k-points, bands at 348 k-points): 5 s on 4 vCPUs (AMD EPYC 9R45).", "r²SCAN single point with density of states (3 atoms, 3,087 k-points): 8 s on 4 vCPUs (AMD EPYC 9R45).", "r²SCAN+SOC single point with density of states (3 atoms, 3,087 k-points): 38 s on 4 vCPUs (Intel Xeon Platinum 8259CL).", "Together these used 6.9 vCPU-minutes."]}}